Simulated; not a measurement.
{"formula": "La3Zn3Ge2SbO14", "space_group": "P321", "property": "Seebeck coefficient against doping and temperature", "of": {"carriers": "electrons"}, "method": {"name": "Boltzmann equation at a constant relaxation time, on HSE06's bands with spin–orbit coupling, as our own script fitted them to its levels and r²SCAN's", "program": "The DFT code and BoltzTraP2 26.3.1", "known_error": "In our only tests with gaps over 1 eV in r²SCAN, on three oxides and TiCoSb, whose gaps reach 2.2 eV, it fell short of all 14 measured coefficients, typically by a third."}, "notes": ["BoltzTraP2 interpolated the bands from 214 k-points that symmetry leaves distinct, and misses further points near the edges by about 2 meV.", "Each mass is that of one parabolic band with as many electrons and the same conductivity or Seebeck coefficient.", "The values without an axis are for grains of all orientations side by side.", "While one sign of carrier conducts, the coefficient depends on how the relaxation time changes with energy, and not on its length. The second set of values has scattering in proportion to the density of states, which in doped crystals missed measurements by more, nearly always falling short, and sometimes had the wrong sign.", "The highest power factor is sought among the dopings of 10¹⁷ to 10²¹ per cm³ that give the coefficient the carriers' own sign, and leave the Fermi level within 0.5 eV of the gap.", "Doping only moves the Fermi level in the static crystal's bands, which is crude at 10²¹ per cm³. Phonon drag and polarons are left out, and whether the crystal can be so doped or so heated isn't calculated.", "The remaining notes are on the crystal's structure and ground state.", "The gap in r²SCAN is typically 20 to 30% too narrow, by our tests."], "caution": "Some of these results are doubtful; see the notes after them.", "structure": {"cell": {"a": 8.328, "c": 5.238}, "sites": [["La", "3e", 0.4213, 0, 0], ["Zn", "3f", 0.7633, 0, 0.5], ["Ge", "2d", "1/3", "2/3", 0.5502], ["Sb", "1a", 0, 0, 0], ["O", "2d", "1/3", "2/3", 0.2169], ["O", "6g", 0.0837, 0.2238, 0.2192], ["O", "6g", 0.1516, 0.6811, 0.6994]], "relaxed_in": "r²SCAN", "starting_structure": "a measured one from the Crystallography Open Database"}, "values": {"net_doping_per_cm3": [1e+18, 1e+19, 1e+20, 1e+21], "seebeck_coefficient_microvolt_per_K": {"300 K": [-390, -200, -62, null], "600 K": [-481, -286, -116, null], "900 K": [-535, -338, -157, null]}, "seebeck_coefficient_with_scattering_by_density_of_states_microvolt_per_K": {"300 K": [-338, -156, -36, null], "600 K": [-429, -236, -75, null], "900 K": [-480, -285, -109, null]}, "seebeck_coefficient_by_axis_microvolt_per_K": {"a": {"300 K": [-390, -201, -62, null], "600 K": [-480, -286, -115, null], "900 K": [-534, -338, -156, null]}, "c": {"300 K": [-389, -200, -62, null], "600 K": [-481, -286, -116, null], "900 K": [-536, -339, -158, null]}}, "conductivity_over_relaxation_time_1e18_per_ohm_m_s": {"300 K": [0.061, 0.61, 5.6, null], "600 K": [0.059, 0.58, 5.5, null], "900 K": [0.056, 0.55, 5.3, null]}, "conductivity_over_relaxation_time_by_axis_1e18_per_ohm_m_s": {"a": {"300 K": [0.061, 0.61, 5.6, null], "600 K": [0.058, 0.58, 5.5, null], "900 K": [0.056, 0.55, 5.2, null]}, "c": {"300 K": [0.062, 0.61, 5.7, null], "600 K": [0.059, 0.59, 5.5, null], "900 K": [0.056, 0.56, 5.3, null]}}, "fermi_level_above_the_conduction_band_bottom_eV": {"300 K": [-0.05, 0.02, 0.17, null], "600 K": [-0.16, -0.03, 0.15, null], "900 K": [-0.29, -0.1, 0.12, null]}, "conductivity_mass_in_electron_masses": {"300 K": [0.46, 0.46, 0.5, null], "600 K": [0.48, 0.48, 0.51, null], "900 K": [0.51, 0.51, 0.53, null]}, "seebeck_mass_in_electron_masses": {"300 K": [0.45, 0.45, 0.46, null], "600 K": [0.45, 0.45, 0.46, null], "900 K": [0.46, 0.46, 0.47, null]}, "highest_power_factor_over_relaxation_time_1e10_W_per_m_K2_s": {"300 K": 2.7, "600 K": 7.4, "900 K": 13}, "doping_at_that_power_factor_per_cm3": {"300 K": 3e+19, "600 K": 7e+19, "900 K": 1e+20}, "seebeck_coefficient_at_that_power_factor_microvolt_per_K": {"300 K": -130, "600 K": -135, "900 K": -141}, "gap_of_these_bands_eV": 4.77}, "ground_state": {"method": "r²SCAN", "program": "dft", "energy_above_hull_meV_per_atom": 3, "magnetic_order": "none"}, "notes_on_the_results": {"notes": ["The bands are r²SCAN's, corrected by a fit to HSE06's own levels at 36 k-points. Near the edges the fit misses a point that is left out of it by about 6 meV, on average.", "The bands have a gap of 4.77 eV, against a gap of 3.55 eV in r²SCAN with spin–orbit coupling. HSE06 places f bands only roughly, so these results would be unreliable if the narrow f bands of La lay near a band edge, which this calculation doesn't tell.", "Within 0.3 eV of their bottom, the conduction bands have minima at Γ (one valley).", "A null Seebeck coefficient at one doping is where the Fermi level would lie over 0.5 eV beyond the gap, which wasn't calculated.", "The remaining notes are on the crystal's structure and ground state.", "The crystal's relaxation began in space group C2 with 23 atoms in the primitive cell, and ended within 0.03 Å of the higher symmetry of space group P321."]}, "run_times": {"this_property": ["r²SCAN+SOC single point with band energies, 8 runs (23 atoms, 32 k-points): from 28 s (bands at 13 k-points) to 79 s (bands at 48 k-points) on 16 vCPUs (AMD EPYC), summing to 6.8 min.", "Gaussian-process model of a hybrid's correction to the bands, 3 runs: 2 s each on 4 vCPUs (AMD EPYC), summing to 6 s.", "HSE06+SOC single point with band energies, 3 runs (23 atoms, 12 k-points, light settings): from 4.5 min (bands at 9 k-points) to 5.1 min (bands at 12 k-points) on 32 vCPUs (AMD EPYC), summing to 14 min.", "BoltzTraP2, band interpolation and Boltzmann transport (23 atoms, 30 bands, 214 irreducible k-points): 9 s on 4 vCPUs (AMD EPYC).", "BoltzTraP2, band interpolation and search for valleys (23 atoms, 30 bands, 214 irreducible k-points): 3 s on 4 vCPUs (AMD EPYC).", "Together these used 9.5 vCPU-hours."]}}